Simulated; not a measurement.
{"formula": "K2Hf2S5", "space_group": "C2/c", "property": "electric field gradients and quadrupole couplings", "method": {"name": "r²SCAN+rVV10", "program": "dft", "known_error": "In our tests on 74 crystals, 83 quadrupole couplings of various elements lay typically 10% from the measured ones, and within 25% four times in five, though small ones can be far off."}, "notes": ["The gradients are for atoms at rest. Vzz is the tensor's principal value of largest size. A coupling is the size of eQVzz/h, for the isotope's tabulated quadrupole moment Q (Stone, IAEA, INDC(NDS)-0833, 2021). A site's number counts its element's sites in the structure's order.", "Spin–orbit coupling is left out, which can move the gradients at and beside Hf. In our tests it moved some heavy elements' by next to nothing, and Bi's in Bi₂Se₃ by over half.", "The remaining notes are on the crystal's structure and ground state.", "The gap in r²SCAN+rVV10 is typically 20 to 30% too narrow, by our tests."], "caution": "Some of these results are doubtful; see the notes after them.", "values": {"sites": {"K": {"Vzz_1e21_V_per_m2": -1.23, "asymmetry": 0.61, "Vzz_axis": "at 17° to its shortest bond (to S)", "isotope": "39K", "quadrupole_coupling_size_MHz": 1.8, "highest_NQR_line_MHz": 0.951}, "Hf": {"Vzz_1e21_V_per_m2": 17.2, "asymmetry": 0.36, "isotope": "177Hf", "quadrupole_coupling_size_MHz": 1404, "highest_NQR_line_MHz": 297}, "S1": {"Vzz_1e21_V_per_m2": 2.53, "asymmetry": 0.97, "isotope": "33S", "quadrupole_coupling_size_MHz": 4.25, "highest_NQR_line_MHz": 2.43}, "S2": {"Vzz_1e21_V_per_m2": -2.41, "asymmetry": 0.71, "isotope": "33S", "quadrupole_coupling_size_MHz": 4.05, "highest_NQR_line_MHz": 2.18}, "S3": {"Vzz_1e21_V_per_m2": -0.65, "asymmetry": 0.9, "isotope": "33S", "quadrupole_coupling_size_MHz": 1.08, "highest_NQR_line_MHz": 0.61}}}, "structure": {"cell": {"a": 10.89, "b": 7.382, "c": 12.106, "beta": 107.18}, "sites": [["K", "8f", 0.2078, 0.1597, 0.3111], ["Hf", "8f", 0.0919, 0.3366, 0.9414], ["S", "4e", 0, 0.8155, 0.25], ["S", "8f", 0.0253, 0.3753, 0.1172], ["S", "8f", 0.1992, 0.0422, 0.0394]], "relaxed_in": "r²SCAN+rVV10", "starting_structure": "a calculated one from the Open Quantum Materials Database"}, "ground_state": {"method": "r²SCAN+rVV10", "program": "dft", "energy_above_hull_meV_per_atom": 50, "magnetic_order": "none"}, "notes_on_the_results": {"notes": ["Where the asymmetry is near 1, Vzz's sign and axis say little."]}, "run_times": {"this_property": ["r²SCAN+rVV10 single point with electric field gradients (18 atoms, 96 k-points): 7 s on 16 vCPUs (AMD EPYC)."]}}